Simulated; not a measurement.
{"formula": "Sr2Au6Zn3", "space_group": "R-3c", "property": "relaxed structure and formation energy", "method": {"name": "r²SCAN", "program": "dft", "known_error": "On alloys and other crystals with few anions or none in our tests, it missed measured formation enthalpies by 0.05 eV per atom and volumes by 1.5% on average. Its competing phases and elements may have used one too. Put on one zero, their energies agreed within 0.13 meV per atom in nine of ten, but about one magnetic run in fifty ended in another state."}, "notes": ["A learned potential took the relaxation's first steps, and DFT finished it. No distortion of lower symmetry was looked for, except any that an order of spins or orbitals brings, so the crystal may be unstable against one.", "The values with spin–orbit coupling rest on a further run, with no atom moved. All the others leave it out.", "The hull is built from a list of measured and predicted phases of these elements, in the same method. Most of those were relaxed by a learned potential and then loosely by DFT, which in a few left the potential's cell as it was.", "In our tests the cohesive energies of 22 transition metals missed by 0.4 eV per atom on average, and a compound carries its elements' errors in proportion.", "The states at the Fermi level are averaged over about 0.1 eV.", "The formation energy is relative to fcc Sr (ferromagnetic in r²SCAN, unlike the real metal; the moments lower it by about 8 meV per atom), fcc Au and hcp Zn.", "Our list of phases has no other structure of this formula, so none was compared."], "structure": {"cell": {"a": 8.449, "c": 21.863}, "sites": [["Sr", "12c", 0, 0, 0.092], ["Au", "36f", 0.0149, 0.3714, 0.3492], ["Zn", "18e", 0.188, 0, 0.25]], "relaxed_in": "r²SCAN", "before_relaxation": {"source": "a calculated one from the Materials Project", "space_group": "R-3c", "cell": {"a": 8.567, "c": 22.215}, "sites": [["Sr", "12c", 0, 0, 0.0924], ["Au", "36f", 0.0135, 0.3706, 0.3499], ["Zn", "18e", 0.1927, 0, 0.25]]}}, "values": {"formation_energy_eV_per_atom": -0.593, "energy_above_hull_meV_per_atom": 0, "cohesive_energy_eV_per_atom": 3.19, "band_gap_eV": 0.0, "states_at_fermi_level_per_eV_per_atom": 0.33, "unenhanced_sommerfeld_coefficient_mJ_per_K2_per_mol_of_atoms": 0.78, "density_g_per_cm3": 11.45, "volume_Å3_per_atom": 20.48, "magnetic_order": "none", "formation_energy_with_spin_orbit_eV_per_atom": -0.596, "band_gap_with_spin_orbit_eV": 0.0, "states_at_fermi_level_with_spin_orbit_per_eV_per_atom": 0.35, "dimensions_of_bonding": 3, "is_polar": false, "nearest_neighbours_Å": {"Au–Zn": 2.62, "Sr–Au": 3.25}, "neighbours": {"Sr": "12 Au at 3.25 to 3.66 Å, 6 Zn (3 at 3.60 and 3 at 3.80 Å) and 1 Sr at 4.02 Å", "Au": "3 Zn (1 at 2.62, 1 at 2.63 and 1 at 2.79 Å), 4 Au (2 at 2.88, 1 at 2.97 and 1 at 3.02 Å) and 4 Sr at 3.25 to 3.66 Å", "Zn": "6 Au (2 at 2.62, 2 at 2.63 and 2 at 2.79 Å), 2 Zn at 2.75 Å and 2 Sr at 3.60 Å"}, "lowest_mixture_of_other_formulas": [{"formula": "SrAu3Zn2", "space_group": "Cmcm", "share_of_atoms": 0.818, "formation_energy_eV_per_atom": -0.547, "structure_is_from": "Alexandria"}, {"formula": "SrAu5", "space_group": "P6/mmm", "share_of_atoms": 0.091, "formation_energy_eV_per_atom": -0.482, "structure_is_from": "the Materials Project"}, {"formula": "SrAu2", "space_group": "Imma", "share_of_atoms": 0.091, "formation_energy_eV_per_atom": -0.793, "structure_is_from": "the Materials Project"}], "energy_above_that_mixture_meV_per_atom": -29}, "notes_on_the_results": {"notes": ["The relaxed crystal is itself among the listed phases, one from the Materials Project, and the Materials Project or the COD lists a sample in its space group.", "No lower state came from starting with parallel spins."]}, "run_times": {"relaxation_and_ground_state": ["r²SCAN single point, 2 runs (22 atoms): 25 s (108 k-points, light settings) and 33 s (3×3×3 k-mesh, spin-polarised) on 4 vCPUs (AMD EPYC).", "r²SCAN single point, 3 runs (22 atoms): from 13 s to 21 s (both of those: 108 k-points, spin-polarised, light settings) on 16 vCPUs (AMD EPYC), summing to 49 s.", "r²SCAN relaxation (22 atoms, 108 k-points, 4 steps): 16 s on 16 vCPUs (AMD EPYC).", "r²SCAN single point with band energies (22 atoms, 100 k-points, bands at 65 k-points): 31 s on 16 vCPUs (AMD EPYC).", "r²SCAN single point with density of states (22 atoms, 50 k-points, 400-point k-mesh for the density of states): 16 s on 16 vCPUs (AMD EPYC).", "r²SCAN+SOC single point with density of states (22 atoms, 50 k-points, 400-point k-mesh for the density of states): 64 s on 16 vCPUs (AMD EPYC).", "Together these used 51 vCPU-minutes."]}}